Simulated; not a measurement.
{"formula": "SrAs2O6", "space_group": "P6_3/mcm", "property": "lattice thermal conductivity", "of": {"temperature_K": 300}, "method": {"name": "the phonons' Boltzmann equation with three-phonon, four-phonon and isotope scattering, and wave-like tunnelling between branches, on forces from r²SCAN", "program": "The DFT code, phono3py 4.13 and FourPhonon 1.3, with our own scripts for the force constants", "known_error": "In our test of r²SCAN near 300 K on 44 crystals that are bonded in three dimensions, it lay typically 13% above single crystals' measured values and 50% above polycrystals', and one in ten was off by a factor of 2."}, "notes": ["The crystal is taken as perfectly ordered, and any mixing of its elements on one kind of site, as in a solid solution, would usually lower the conductivity, and greatly if their masses differ widely.", "The conductivity is a mean over directions, for the perfect lattice as it is at 0 K, whether or not that survives to this temperature.", "The force constants were fitted to the forces in 52 randomly displaced supercells, with Born charges found by perturbation theory with r²SCAN.", "The strongest bonds set the cubic forces' share, which says little of a loosely held atom.", "The carriers' medians are weighted by the heat that each mode carries, and that of the free path needn't be the product of the other two. These medians follow whichever modes still carry the heat, so more scattering can raise them.", "The carriers' speed along a direction is only its part that way, and the figures that name no direction are of the mean.", "Branches are counted from the lowest at each wavevector.", "The phonons' mesh has 405 wavevectors, and a listed mode's share of the heat is that of all its equivalent wavevectors together. The modes nearest Γ also stand for the longer waves that the mesh misses, so their shares, and those of the lowest frequencies, depend on the mesh.", "Tunnelling between branches is in the conductivity, and is left out of the shares of the heat and of the medians.", "The grains' walls are taken to scatter every phonon. The values by axis within one grain have the bulk crystal's tunnelling.", "Wavevectors q are in the reciprocal axes of the conventional cell.", "The remaining notes are on the crystal's structure and ground state.", "The gap in r²SCAN is typically 20 to 30% too narrow, by our tests."], "values": {"conductivity_W_per_m_K": 15, "conductivity_by_axis_W_per_m_K": {"a": 19, "b": 19, "c": 8.1}, "isotopically_pure_conductivity_W_per_m_K": 15, "conductivity_in_100_nm_grains_W_per_m_K": 9.6, "conductivity_by_axis_within_one_100_nm_grain_W_per_m_K": {"a": 12, "b": 12, "c": 4.6}, "frequency_below_which_heat_is_carried_in_100_nm_grains_cm-1": {"50%": 111, "90%": 362}, "percent_of_heat_by_the_lowest_three_branches_in_100_nm_grains": 38, "lattice_thermal_diffusivity_mm2_per_s": 6.5, "isochoric_heat_capacity_MJ_per_m3_K": 2.33, "heat_carriers": {"median_free_path_nm": 41, "median_speed_km_per_s": 3.4, "median_lifetime_ps": 13, "percent_of_heat_capacity_that_carries_half_the_heat": 2.3}, "heat_carriers_along_the_best_direction": {"median_speed_km_per_s": 2.9, "median_lifetime_ps": 13, "percent_of_heat_capacity_that_carries_half_the_heat": 1.5}, "heat_carriers_along_the_worst_direction": {"median_speed_km_per_s": 2.4, "median_lifetime_ps": 19, "percent_of_heat_capacity_that_carries_half_the_heat": 0.53}, "frequency_below_which_heat_is_carried_cm-1": {"50%": 87, "90%": 318}, "percent_of_heat_by_frequency_cm-1": {"0 to 50": 16, "50 to 100": 43, "100 to 150": 16, "150 to 200": 6, "200 to 250": 5, "250 to 300": 2, "300 to 350": 3, "350 to 400": 3, "over 400": 4}, "percent_of_heat_by_branch": {"1": 11, "2": 23, "3": 20, "4": 6, "5": 8, "6": 5, "7 to 54": 27}, "modes_that_carry_the_most_heat": [{"branch": 3, "at": "q = (1/9, 0, 0)", "equivalent_wavevectors": 6, "frequency_cm-1": 66, "speed_km_per_s": 7.1, "lifetime_ps": 40, "percent_of_heat": 7.4}, {"branch": 2, "at": "q = (1/9, 0, 0)", "equivalent_wavevectors": 6, "frequency_cm-1": 35, "speed_km_per_s": 3.7, "lifetime_ps": 120, "percent_of_heat": 6.2}, {"branch": 3, "at": "q = (1/9, 0, 1/5)", "equivalent_wavevectors": 12, "frequency_cm-1": 70, "speed_km_per_s": 6.3, "lifetime_ps": 21, "percent_of_heat": 4.9}, {"branch": 3, "at": "q = (0, 0, 1/5)", "equivalent_wavevectors": 2, "frequency_cm-1": 34, "speed_km_per_s": 5.5, "lifetime_ps": 110, "percent_of_heat": 2.9}, {"branch": 2, "at": "q = (1/9, 0, 1/5)", "equivalent_wavevectors": 12, "frequency_cm-1": 39, "speed_km_per_s": 3.6, "lifetime_ps": 35, "percent_of_heat": 2.7}, {"branch": 2, "at": "q = (1/9, 0, 2/5)", "equivalent_wavevectors": 12, "frequency_cm-1": 56, "speed_km_per_s": 3.3, "lifetime_ps": 48, "percent_of_heat": 2.4}, {"branch": 1, "at": "q = (1/9, 0, 1/5)", "equivalent_wavevectors": 12, "frequency_cm-1": 38, "speed_km_per_s": 3.6, "lifetime_ps": 31, "percent_of_heat": 2.3}, {"branch": 2, "at": "q = (1/9, 1/9, 1/5)", "equivalent_wavevectors": 12, "frequency_cm-1": 62, "speed_km_per_s": 3.6, "lifetime_ps": 28, "percent_of_heat": 1.7}], "heat_capacity_weighted_anharmonic_linewidth_percent_of_frequency": 0.91, "cubic_forces_at_classical_thermal_displacements_percent_of_harmonic": 11, "four_phonon_percent_of_heat_carrying_phonons_scattering": 3, "tunnelling_percent_of_conductivity": 2}, "structure": {"cell": {"a": 4.868, "c": 10.926}, "sites": [["Sr", "2a", 0, 0, 0.25], ["As", "4d", "1/3", "2/3", 0], ["O", "12k", 0.3826, 0, 0.0949]], "relaxed_in": "r²SCAN", "starting_structure": "a calculated one from the Materials Project"}, "ground_state": {"method": "r²SCAN", "program": "dft", "energy_above_hull_meV_per_atom": 0, "magnetic_order": "none"}, "notes_on_the_results": {"notes": ["The conductivity would be 3% higher without four-phonon scattering, and 2% lower in the relaxation-time approximation.", "Our own correction for the longest sound waves, which phono3py's mesh samples poorly, gives 12% of the conductivity.", "Tunnelling isn't calculated again for the mean values without four-phonon scattering, with one isotope of each element and in grains, but is held at 0.36 W/(m K).", "By the fitted force constants, the lowest optical mode at Γ is 67 cm⁻¹, moving the atoms mostly perpendicular to c, with 61% of its kinetic energy on As and 39% on O; and the lowest mode of the waves that double the cell, at A, is 42 cm⁻¹, moving the atoms mostly perpendicular to c, with 49% of its kinetic energy on As, 31% on O and 20% on Sr.", "A separate calculation of its harmonic spectrum, by frozen waves, found no imaginary mode at its own wavevectors."]}, "run_times": {"this_property": ["Drawing of randomly displaced supercells: 1 s on 4 vCPUs (Intel Xeon).", "r²SCAN single point, 28 runs: from 13 s (54 atoms, 3 k-points) to 27 s (72 atoms, 3 k-points) on 4 vCPUs (AMD EPYC), summing to 9.6 min.", "r²SCAN single point, 28 runs: from 8 s (72 atoms, 4 k-points) to 25 s (90 atoms, 6 k-points) on 16 vCPUs (AMD EPYC), summing to 7.0 min.", "r²SCAN DFPT permittivity and Born charges with their ground state (18 atoms, 75 k-points, further k-points of its own for the field's response): 12 s on 16 vCPUs (AMD EPYC).", "phono3py and FourPhonon, phonon Boltzmann transport with three-phonon scattering and randomly sampled four-phonon processes, after a fit of force constants to given forces (18 atoms, 405 three-phonon q-points): 2.5 min on 16 vCPUs (Intel Xeon).", "Together these used 3.2 vCPU-hours."]}}